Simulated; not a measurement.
{"material": "amorphous BeHfO₃ on GaN", "family": "amorphous insulators on GaN and silicon carbide", "design": {"channel": "GaN", "host": "Be", "guest": "Hf", "share": 0.5, "nitrogen": 0}, "what": "one periodic stack of amorphous BeHfO₃ and GaN(0001), with two interfaces", "formula": "Be24Ga120Hf24H18N120O81", "method": "Quenched from the melt with the learned potential PET-MAD, and partly relaxed in r²SCAN with the channel's inner planes held. The barriers use this stack's line-up, HSE06 edges for the channel, and dielectric-dependent PBE0 edges for the vibrating glass. The channel is two mirrored halves, whose backs are capped with hydrogen and face each other across a gap.", "check_against_measurements": {"summary": "Barriers for holes were compared with 18 photoemission values from three groups, mostly of simple oxides on GaN. A change of insulator within one group's values was 0.63 eV off, against 1.03 eV for predicting no change, but among the metal oxides alone it was hardly better than predicting no change. Barriers for electrons failed the same check (1.6 eV off, no better than no change), and oxynitrides, the interface's own dipole and the other properties are unchecked.", "properties": {"barrier for holes": {"bar": "missed, with an error in a change of 0.63 eV, where 0.5 was allowed and predicting no change gives 1.03", "least_change_taken_as_resolved": "0.65 eV"}}, "failed": {"barrier for electrons": "an error in a change of 1.63 eV, against a bar of 0.50 and 1.60 for predicting no change"}}, "known_limit": "Against 12 measured cases on GaN and SiC, ten of this method's conduction edges were within about 0.8 eV, as often high as low. MgO's was about 3 eV too low, and that of an oxide of Al and Ti 1.5 eV too high. So a change in the barrier for electrons between insulators was no better than predicting none.", "caveats": ["By our own rule, a cell is partly crystallised if its cations' strongest Bragg peak is over half a perfect crystal's. Glassy ones have 0.15 to 0.4 of it, and some lie between.", "The hybrid's gaps of these glasses can miss those of real films by about 2 eV either way. Silica's is 9.9 eV against a measured 8.9 (Afanas'ev and Stesmans, 2000), and MgO's barriers on GaN are 2.3 eV for holes and 0.1 for electrons, against a measured 1.2 and 2.8 (Supardan and colleagues, 2019)."], "against_photoemission": "This very pair wasn't compared. In the check's HfO₂ on GaN, the barrier for holes is 0.31 eV above the median of 2 series of measurements (whose values span 1.3 eV). This design may miss by another amount.", "quench_ps": 13.8, "partly_crystallised": false, "strongest_bragg_peak_of_the_cations": 0.186, "barriers_ev": {"electrons": 2.453, "holes": 0.938}, "r2scan_gap_at_one_k_point_ev": 1.849, "largest_force_left_ev_angstrom": 0.091, "structure_from_learned_potential": {"lattice_angstrom": [[9.567, 5.524, 0.0], [-9.567, 5.524, 0.0], [0.0, 0.0, 45.191]], "sites_fractional": [["Ga", 0.9969, 0.5035, 0.6188], ["Ga", 0.1665, 0.8323, 0.6233], ["Ga", 0.9949, 0.9992, 0.6224], ["Ga", 0.1602, 0.3276, 0.6218], ["Ga", 0.3312, 0.6645, 0.6134], ["Ga", 0.3297, 0.1648, 0.6183], ["Ga", 0.4962, 0.4928, 0.6215], ["Ga", 0.6638, 0.8372, 0.6187], ["Ga", 0.4966, 0.0047, 0.6208], ["Ga", 0.6691, 0.3357, 0.6182], ["Ga", 0.8224, 0.665, 0.6226], ["Ga", 0.8326, 0.1734, 0.6211], ["N", 0.1662, 0.6684, 0.6061], ["N", 0.3271, 0.996, 0.6062], ["N", 0.1604, 0.1625, 0.6062], ["N", 0.3294, 0.4957, 0.6075], ["N", 0.4946, 0.8359, 0.6066], ["N", 0.4997, 0.3316, 0.6052], ["N", 0.6569, 0.6645, 0.6063], ["N", 0.8336, 0.0062, 0.6062], ["N", 0.665, 0.165, 0.606], ["N", 0.8308, 0.506, 0.6055], ["N", 0.9972, 0.8309, 0.6094], ["N", 0.001, 0.3375, 0.6063], ["Ga", 0.1651, 0.6674, 0.5624], ["Ga", 0.3321, 0.9989, 0.5633], ["Ga", 0.165, 0.1654, 0.5634], ["Ga", 0.333, 0.4973, 0.563], ["Ga", 0.5011, 0.8355, 0.5625], ["Ga", 0.5002, 0.3332, 0.5627], ["Ga", 0.6657, 0.6658, 0.5635], ["Ga", 0.8347, 0.0019, 0.5634], ["Ga", 0.667, 0.1663, 0.563], ["Ga", 0.8326, 0.5015, 0.5629], ["Ga", 0.9996, 0.8331, 0.5648], ["Ga", 0.0002, 0.3334, 0.5633], ["N", 0.0, 0.5, 0.5492], ["N", 0.1667, 0.8333, 0.5492], ["N", 0.0, 0.0, 0.5492], ["N", 0.1667, 0.3333, 0.5492], ["N", 0.3333, 0.6667, 0.5492], ["N", 0.3333, 0.1667, 0.5492], ["N", 0.5, 0.5, 0.5492], ["N", 0.6667, 0.8333, 0.5492], ["N", 0.5, 0.0, 0.5492], ["N", 0.6667, 0.3333, 0.5492], ["N", 0.8333, 0.6667, 0.5492], ["N", 0.8333, 0.1667, 0.5492], ["Ga", 0.0, 0.5, 0.5059], ["Ga", 0.1667, 0.8333, 0.5059], ["Ga", 0.0, 0.0, 0.5059], ["Ga", 0.1667, 0.3333, 0.5059], ["Ga", 0.3333, 0.6667, 0.5059], ["Ga", 0.3333, 0.1667, 0.5059], ["Ga", 0.5, 0.5, 0.5059], ["Ga", 0.6667, 0.8333, 0.5059], ["Ga", 0.5, 0.0, 0.5059], ["Ga", 0.6667, 0.3333, 0.5059], ["Ga", 0.8333, 0.6667, 0.5059], ["Ga", 0.8333, 0.1667, 0.5059], ["N", 0.1667, 0.6667, 0.4918], ["N", 0.3333, 1.0, 0.4918], ["N", 0.1667, 0.1667, 0.4918], ["N", 0.3333, 0.5, 0.4918], ["N", 0.5, 0.8333, 0.4918], ["N", 0.5, 0.3333, 0.4918], ["N", 0.6667, 0.6667, 0.4918], ["N", 0.8333, 1.0, 0.4918], ["N", 0.6667, 0.1667, 0.4918], ["N", 0.8333, 0.5, 0.4918], ["N", 0.0, 0.8333, 0.4918], ["N", 1.0, 0.3333, 0.4918], ["Ga", 0.1667, 0.6667, 0.4485], ["Ga", 0.3333, 1.0, 0.4485], ["Ga", 0.1667, 0.1667, 0.4485], ["Ga", 0.3333, 0.5, 0.4485], ["Ga", 0.5, 0.8333, 0.4485], ["Ga", 0.5, 0.3333, 0.4485], ["Ga", 0.6667, 0.6667, 0.4485], ["Ga", 0.8333, 1.0, 0.4485], ["Ga", 0.6667, 0.1667, 0.4485], ["Ga", 0.8333, 0.5, 0.4485], ["Ga", 0.0, 0.8333, 0.4485], ["Ga", 1.0, 0.3333, 0.4485], ["N", 0.0, 0.5, 0.4343], ["N", 0.1667, 0.8333, 0.4343], ["N", 0.0, 0.0, 0.4343], ["N", 0.1667, 0.3333, 0.4343], ["N", 0.3333, 0.6667, 0.4343], ["N", 0.3333, 0.1667, 0.4343], ["N", 0.5, 0.5, 0.4343], ["N", 0.6667, 0.8333, 0.4343], ["N", 0.5, 0.0, 0.4343], ["N", 0.6667, 0.3333, 0.4343], ["N", 0.8333, 0.6667, 0.4343], ["N", 0.8333, 0.1667, 0.4343], ["Ga", 0.0, 0.5, 0.391], ["Ga", 0.1667, 0.8333, 0.391], ["Ga", 0.0, 0.0, 0.391], ["Ga", 0.1667, 0.3333, 0.391], ["Ga", 0.3333, 0.6667, 0.391], ["Ga", 0.3333, 0.1667, 0.391], ["Ga", 0.5, 0.5, 0.391], ["Ga", 0.6667, 0.8333, 0.391], ["Ga", 0.5, 0.0, 0.391], ["Ga", 0.6667, 0.3333, 0.391], ["Ga", 0.8333, 0.6667, 0.391], ["Ga", 0.8333, 0.1667, 0.391], ["N", 0.1667, 0.6667, 0.3768], ["N", 0.3333, 1.0, 0.3768], ["N", 0.1667, 0.1667, 0.3768], ["N", 0.3333, 0.5, 0.3768], ["N", 0.5, 0.8333, 0.3768], ["N", 0.5, 0.3333, 0.3768], ["N", 0.6667, 0.6667, 0.3768], ["N", 0.8333, 1.0, 0.3768], ["N", 0.6667, 0.1667, 0.3768], ["N", 0.8333, 0.5, 0.3768], ["N", 0.0, 0.8333, 0.3768], ["N", 1.0, 0.3333, 0.3768], ["H", 0.3333, 1.0, 0.3542], ["H", 0.1667, 0.1667, 0.3542], ["H", 0.3333, 0.5, 0.3542], ["H", 0.5, 0.8333, 0.3542], ["H", 0.6667, 0.6667, 0.3542], ["H", 0.6667, 0.1667, 0.3542], ["H", 0.8333, 0.5, 0.3542], ["H", 0.0, 0.8333, 0.3542], ["H", 1.0, 0.3333, 0.3542], ["Ga", 0.9981, 0.4979, 0.0002], ["Ga", 0.1696, 0.8314, 0.0008], ["Ga", 0.0072, 0.006, 1.0], ["Ga", 0.1608, 0.3311, 1.0], ["Ga", 0.3307, 0.6592, 0.9999], ["Ga", 0.3341, 0.1697, 0.9993], ["Ga", 0.5042, 0.4975, 0.0006], ["Ga", 0.6641, 0.828, 0.9998], ["Ga", 0.4999, 0.9956, 0.0009], ["Ga", 0.6633, 0.3272, 0.0001], ["Ga", 0.8367, 0.669, 0.0017], ["Ga", 0.8311, 0.1676, 0.9998], ["N", 0.1678, 0.6648, 0.0148], ["N", 0.3347, 0.0018, 0.0132], ["N", 0.1691, 0.1699, 0.015], ["N", 0.3336, 0.4945, 0.0132], ["N", 0.4973, 0.8272, 0.0145], ["N", 0.5002, 0.3311, 0.0151], ["N", 0.6677, 0.6656, 0.0151], ["N", 0.8335, 0.9982, 0.0122], ["N", 0.6649, 0.1627, 0.0149], ["N", 0.8298, 0.4973, 0.0137], ["N", 0.0047, 0.837, 0.0146], ["N", 0.9974, 0.332, 0.015], ["Ga", 0.167, 0.6664, 0.0576], ["Ga", 0.3337, 0.0009, 0.057], ["Ga", 0.1674, 0.1674, 0.0576], ["Ga", 0.3334, 0.4991, 0.057], ["Ga", 0.4996, 0.8322, 0.0574], ["Ga", 0.5, 0.3329, 0.0576], ["Ga", 0.6666, 0.6665, 0.0578], ["Ga", 0.8335, 0.9998, 0.0566], ["Ga", 0.6668, 0.1664, 0.0577], ["Ga", 0.8327, 0.4992, 0.0572], ["Ga", 0.001, 0.8343, 0.0576], ["Ga", 0.9999, 0.3332, 0.0576], ["N", 0.0, 0.5, 0.0716], ["N", 0.1667, 0.8333, 0.0716], ["N", 0.0, 0.0, 0.0716], ["N", 0.1667, 0.3333, 0.0716], ["N", 0.3333, 0.6667, 0.0716], ["N", 0.3333, 0.1667, 0.0716], ["N", 0.5, 0.5, 0.0716], ["N", 0.6667, 0.8333, 0.0716], ["N", 0.5, 0.0, 0.0716], ["N", 0.6667, 0.3333, 0.0716], ["N", 0.8333, 0.6667, 0.0716], ["N", 0.8333, 0.1667, 0.0716], ["Ga", 0.0, 0.5, 0.1149], ["Ga", 0.1667, 0.8333, 0.1149], ["Ga", 0.0, 0.0, 0.1149], ["Ga", 0.1667, 0.3333, 0.1149], ["Ga", 0.3333, 0.6667, 0.1149], ["Ga", 0.3333, 0.1667, 0.1149], ["Ga", 0.5, 0.5, 0.1149], ["Ga", 0.6667, 0.8333, 0.1149], ["Ga", 0.5, 0.0, 0.1149], ["Ga", 0.6667, 0.3333, 0.1149], ["Ga", 0.8333, 0.6667, 0.1149], ["Ga", 0.8333, 0.1667, 0.1149], ["N", 0.1667, 0.6667, 0.1291], ["N", 0.3333, 1.0, 0.1291], ["N", 0.1667, 0.1667, 0.1291], ["N", 0.3333, 0.5, 0.1291], ["N", 0.5, 0.8333, 0.1291], ["N", 0.5, 0.3333, 0.1291], ["N", 0.6667, 0.6667, 0.1291], ["N", 0.8333, 1.0, 0.1291], ["N", 0.6667, 0.1667, 0.1291], ["N", 0.8333, 0.5, 0.1291], ["N", 0.0, 0.8333, 0.1291], ["N", 1.0, 0.3333, 0.1291], ["Ga", 0.1667, 0.6667, 0.1724], ["Ga", 0.3333, 1.0, 0.1724], ["Ga", 0.1667, 0.1667, 0.1724], ["Ga", 0.3333, 0.5, 0.1724], ["Ga", 0.5, 0.8333, 0.1724], ["Ga", 0.5, 0.3333, 0.1724], ["Ga", 0.6667, 0.6667, 0.1724], ["Ga", 0.8333, 1.0, 0.1724], ["Ga", 0.6667, 0.1667, 0.1724], ["Ga", 0.8333, 0.5, 0.1724], ["Ga", 0.0, 0.8333, 0.1724], ["Ga", 1.0, 0.3333, 0.1724], ["N", 0.0, 0.5, 0.1866], ["N", 0.1667, 0.8333, 0.1866], ["N", 0.0, 0.0, 0.1866], ["N", 0.1667, 0.3333, 0.1866], ["N", 0.3333, 0.6667, 0.1866], ["N", 0.3333, 0.1667, 0.1866], ["N", 0.5, 0.5, 0.1866], ["N", 0.6667, 0.8333, 0.1866], ["N", 0.5, 0.0, 0.1866], ["N", 0.6667, 0.3333, 0.1866], ["N", 0.8333, 0.6667, 0.1866], ["N", 0.8333, 0.1667, 0.1866], ["Ga", 0.0, 0.5, 0.2299], ["Ga", 0.1667, 0.8333, 0.2299], ["Ga", 0.0, 0.0, 0.2299], ["Ga", 0.1667, 0.3333, 0.2299], ["Ga", 0.3333, 0.6667, 0.2299], ["Ga", 0.3333, 0.1667, 0.2299], ["Ga", 0.5, 0.5, 0.2299], ["Ga", 0.6667, 0.8333, 0.2299], ["Ga", 0.5, 0.0, 0.2299], ["Ga", 0.6667, 0.3333, 0.2299], ["Ga", 0.8333, 0.6667, 0.2299], ["Ga", 0.8333, 0.1667, 0.2299], ["N", 0.1667, 0.6667, 0.244], ["N", 0.3333, 1.0, 0.244], ["N", 0.1667, 0.1667, 0.244], ["N", 0.3333, 0.5, 0.244], ["N", 0.5, 0.8333, 0.244], ["N", 0.5, 0.3333, 0.244], ["N", 0.6667, 0.6667, 0.244], ["N", 0.8333, 1.0, 0.244], ["N", 0.6667, 0.1667, 0.244], ["N", 0.8333, 0.5, 0.244], ["N", 0.0, 0.8333, 0.244], ["N", 1.0, 0.3333, 0.244], ["H", 0.3333, 1.0, 0.2666], ["H", 0.1667, 0.1667, 0.2666], ["H", 0.3333, 0.5, 0.2666], ["H", 0.5, 0.8333, 0.2666], ["H", 0.6667, 0.6667, 0.2666], ["H", 0.6667, 0.1667, 0.2666], ["H", 0.8333, 0.5, 0.2666], ["H", 0.0, 0.8333, 0.2666], ["H", 1.0, 0.3333, 0.2666], ["Hf", 0.8303, 0.9928, 0.8918], ["O", 0.5281, 0.7989, 0.8223], ["O", 0.7793, 0.6808, 0.6617], ["Be", 0.6811, 0.3968, 0.9057], ["O", 0.4606, 0.962, 0.7608], ["O", 0.5195, 0.881, 0.7084], ["O", 0.3406, 0.1676, 0.8567], ["O", 0.3371, 0.1785, 0.6584], ["O", 0.8061, 0.9645, 0.8082], ["Hf", 0.9858, 0.1128, 0.8279], ["O", 0.25, 0.6814, 0.8321], ["O", 0.587, 0.2349, 0.7682], ["Hf", 0.2673, 0.0281, 0.8249], ["Hf", 0.9413, 0.3202, 0.8794], ["Hf", 0.604, 0.579, 0.693], ["Be", 0.2531, 0.1178, 0.7206], ["O", 0.9019, 0.6744, 0.8616], ["O", 0.1877, 0.8068, 0.6639], ["O", 0.0092, 0.4828, 0.8487], ["Be", 0.7764, 0.6132, 0.8417], ["Be", 0.595, 0.8168, 0.687], ["Hf", 0.7305, 0.3674, 0.7377], ["Hf", 0.3568, 0.9032, 0.6936], ["O", 0.5631, 0.413, 0.8009], ["O", 0.6876, 0.8493, 0.863], ["O", 0.6174, 0.2847, 0.9603], ["Hf", 0.9598, 0.153, 0.6858], ["O", 0.3255, 0.7301, 0.9078], ["O", 0.2423, 0.4685, 0.7377], ["O", 0.8511, 0.7124, 0.9617], ["O", 0.9878, 0.9989, 0.8627], ["O", 0.6715, 0.8924, 0.7561], ["O", 0.978, 0.5183, 0.6582], ["Be", 0.5162, 0.4876, 0.8212], ["O", 0.1015, 0.464, 0.9086], ["O", 0.0556, 0.2512, 0.7225], ["O", 0.6502, 0.6896, 0.788], ["Hf", 0.4913, 0.8165, 0.9338], ["O", 0.8055, 0.0406, 0.7134], ["Be", 0.6597, 0.623, 0.7586], ["O", 0.1349, 0.0343, 0.7429], ["O", 0.142, 0.872, 0.8521], ["O", 0.896, 0.4492, 0.7082], ["O", 0.6285, 0.7823, 0.9596], ["O", 0.471, 0.4398, 0.6613], ["O", 0.0866, 0.5133, 0.7892], ["O", 0.3499, 0.0632, 0.7094], ["Be", 0.4654, 0.0839, 0.779], ["O", 0.8435, 0.5897, 0.8131], ["Hf", 0.289, 0.4792, 0.9125], ["Be", 0.8515, 0.3761, 0.6726], ["O", 0.3445, 0.1476, 0.7822], ["Be", 0.0768, 0.9345, 0.8736], ["O", 0.0105, 0.7755, 0.7169], ["Hf", 0.6805, 0.6542, 0.9348], ["O", 0.0088, 0.5089, 0.9607], ["O", 0.4036, 0.5328, 0.8178], ["O", 0.401, 0.6925, 0.7739], ["Hf", 0.3502, 0.1634, 0.8999], ["O", 0.7521, 0.5549, 0.908], ["O", 0.0875, 0.2977, 0.8519], ["O", 0.312, 0.5126, 0.8699], ["Hf", 0.5165, 0.2288, 0.6831], ["Hf", 0.1441, 0.6479, 0.934], ["O", 0.1618, 0.293, 0.6618], ["O", 0.8478, 0.8404, 0.9143], ["Be", 0.6855, 0.903, 0.831], ["O", 0.5412, 0.489, 0.9601], ["O", 0.6806, 0.872, 0.6576], ["Hf", 0.0265, 0.866, 0.9377], ["Be", 0.5034, 0.6749, 0.7967], ["Hf", 0.3634, 0.8219, 0.7995], ["Be", 0.8037, 0.8397, 0.6714], ["Hf", 0.048, 0.6498, 0.6957], ["O", 0.1636, 0.82, 0.9596], ["O", 0.3403, 0.2145, 0.959], ["O", 0.9468, 0.1861, 0.9111], ["O", 0.1277, 0.303, 0.9589], ["O", 0.4674, 0.6527, 0.687], ["O", 0.8293, 0.1886, 0.9593], ["Hf", 0.6571, 0.0512, 0.7407], ["Be", 0.5032, 0.3319, 0.9489], ["O", 0.0272, 0.7065, 0.9114], ["O", 0.3215, 0.6454, 0.9584], ["O", 0.0624, 0.0396, 0.9595], ["O", 0.8669, 0.8572, 0.7534], ["O", 0.6579, 0.9797, 0.9129], ["Hf", 0.0406, 0.3589, 0.7614], ["Be", 0.1831, 0.0824, 0.7745], ["O", 0.1106, 0.0514, 0.8053], ["O", 0.8675, 0.2343, 0.6616], ["O", 0.5251, 0.3393, 0.9131], ["O", 0.1492, 0.9903, 0.9044], ["Be", 0.9736, 0.2389, 0.9442], ["O", 0.9542, 0.986, 0.6635], ["Hf", 0.0486, 0.676, 0.8307], ["O", 0.8302, 0.2556, 0.755], ["Be", 0.3032, 0.2936, 0.6722], ["O", 0.2554, 0.2848, 0.9141], ["O", 0.4798, 0.0281, 0.6609], ["O", 0.762, 0.3113, 0.9004], ["Be", 0.7622, 0.856, 0.7795], ["O", 0.0819, 0.2771, 0.7952], ["O", 0.6065, 0.4038, 0.7084], ["Be", 0.7782, 0.8937, 0.7312], ["Hf", 0.1782, 0.4709, 0.8268], ["Hf", 0.401, 0.6604, 0.7305], ["O", 0.4652, 0.0781, 0.9101], ["O", 0.5151, 0.9759, 0.9605], ["Be", 0.722, 0.5171, 0.7922], ["O", 0.6182, 0.5725, 0.8473], ["O", 0.6939, 0.3334, 0.6585], ["O", 0.2383, 0.7022, 0.7123], ["O", 0.6334, 0.1838, 0.7113], ["Be", 0.0022, 0.8794, 0.7391], ["Be", 0.492, 0.2818, 0.7835], ["Be", 0.2149, 0.3353, 0.721], ["O", 0.5166, 0.6477, 0.9079], ["Be", 0.1964, 0.21, 0.9476], ["O", 0.4434, 0.0231, 0.8134], ["Be", 0.8938, 0.6431, 0.8938], ["Hf", 0.5075, 0.6632, 0.8592], ["O", 0.5422, 0.5891, 0.7355], ["Hf", 0.6429, 0.1489, 0.932], ["O", 0.1808, 0.8252, 0.7987], ["O", 0.8344, 0.1282, 0.8575], ["O", 0.7393, 0.5347, 0.7581], ["O", 0.2951, 0.2672, 0.7077], ["O", 0.7266, 0.7932, 0.7027]]}, "structure_after_r2scan": {"lattice_angstrom": [[9.567, 5.524, 0.0], [-9.567, 5.524, 0.0], [0.0, 0.0, 45.191]], "sites_fractional": [["Ga", 0.9998, 0.505, 0.6186], ["Ga", 0.1704, 0.8338, 0.6233], ["Ga", 0.9981, 0.9999, 0.6225], ["Ga", 0.1632, 0.329, 0.6219], ["Ga", 0.3339, 0.6661, 0.6142], ["Ga", 0.332, 0.1655, 0.6186], ["Ga", 0.4985, 0.4936, 0.6216], ["Ga", 0.6671, 0.8388, 0.6194], ["Ga", 0.4998, 0.0066, 0.621], ["Ga", 0.672, 0.3373, 0.6184], ["Ga", 0.8262, 0.6663, 0.6227], ["Ga", 0.8352, 0.1749, 0.6214], ["N", 0.1691, 0.6698, 0.6059], ["N", 0.3305, 0.9975, 0.6062], ["N", 0.163, 0.1637, 0.6063], ["N", 0.3321, 0.4971, 0.6076], ["N", 0.4979, 0.8373, 0.6069], ["N", 0.5022, 0.3325, 0.6053], ["N", 0.66, 0.6659, 0.6067], ["N", 0.8367, 0.0077, 0.6064], ["N", 0.668, 0.1668, 0.606], ["N", 0.8334, 0.5072, 0.6053], ["N", 0.0003, 0.8321, 0.6093], ["N", 0.0035, 0.3385, 0.6063], ["Ga", 0.1656, 0.6676, 0.5626], ["Ga", 0.3325, 0.9992, 0.5634], ["Ga", 0.1653, 0.1655, 0.5635], ["Ga", 0.3332, 0.4975, 0.5632], ["Ga", 0.5014, 0.8357, 0.5628], ["Ga", 0.5006, 0.3333, 0.5629], ["Ga", 0.666, 0.6659, 0.5637], ["Ga", 0.8352, 0.0023, 0.5636], ["Ga", 0.6674, 0.1665, 0.5632], ["Ga", 0.8328, 0.5016, 0.5629], ["Ga", 0.0, 0.8332, 0.5648], ["Ga", 0.0005, 0.3334, 0.5634], ["N", 0.0, 0.5, 0.5492], ["N", 0.1667, 0.8333, 0.5492], ["N", 0.0, 0.0, 0.5492], ["N", 0.1667, 0.3333, 0.5492], ["N", 0.3333, 0.6667, 0.5492], ["N", 0.3333, 0.1667, 0.5492], ["N", 0.5, 0.5, 0.5492], ["N", 0.6667, 0.8333, 0.5492], ["N", 0.5, 0.0, 0.5492], ["N", 0.6667, 0.3333, 0.5492], ["N", 0.8333, 0.6667, 0.5492], ["N", 0.8333, 0.1667, 0.5492], ["Ga", 0.0, 0.5, 0.5059], ["Ga", 0.1667, 0.8333, 0.5059], ["Ga", 0.0, 0.0, 0.5059], ["Ga", 0.1667, 0.3333, 0.5059], ["Ga", 0.3333, 0.6667, 0.5059], ["Ga", 0.3333, 0.1667, 0.5059], ["Ga", 0.5, 0.5, 0.5059], ["Ga", 0.6667, 0.8333, 0.5059], ["Ga", 0.5, 0.0, 0.5059], ["Ga", 0.6667, 0.3333, 0.5059], ["Ga", 0.8333, 0.6667, 0.5059], ["Ga", 0.8333, 0.1667, 0.5059], ["N", 0.1667, 0.6667, 0.4918], ["N", 0.3333, 1.0, 0.4918], ["N", 0.1667, 0.1667, 0.4918], ["N", 0.3333, 0.5, 0.4918], ["N", 0.5, 0.8333, 0.4918], ["N", 0.5, 0.3333, 0.4918], ["N", 0.6667, 0.6667, 0.4918], ["N", 0.8333, 1.0, 0.4918], ["N", 0.6667, 0.1667, 0.4918], ["N", 0.8333, 0.5, 0.4918], ["N", 0.0, 0.8333, 0.4918], ["N", 1.0, 0.3333, 0.4918], ["Ga", 0.1667, 0.6667, 0.4485], ["Ga", 0.3333, 1.0, 0.4485], ["Ga", 0.1667, 0.1667, 0.4485], ["Ga", 0.3333, 0.5, 0.4485], ["Ga", 0.5, 0.8333, 0.4485], ["Ga", 0.5, 0.3333, 0.4485], ["Ga", 0.6667, 0.6667, 0.4485], ["Ga", 0.8333, 1.0, 0.4485], ["Ga", 0.6667, 0.1667, 0.4485], ["Ga", 0.8333, 0.5, 0.4485], ["Ga", 0.0, 0.8333, 0.4485], ["Ga", 1.0, 0.3333, 0.4485], ["N", 0.0, 0.5, 0.4343], ["N", 0.1667, 0.8333, 0.4343], ["N", 0.0, 0.0, 0.4343], ["N", 0.1667, 0.3333, 0.4343], ["N", 0.3333, 0.6667, 0.4343], ["N", 0.3333, 0.1667, 0.4343], ["N", 0.5, 0.5, 0.4343], ["N", 0.6667, 0.8333, 0.4343], ["N", 0.5, 0.0, 0.4343], ["N", 0.6667, 0.3333, 0.4343], ["N", 0.8333, 0.6667, 0.4343], ["N", 0.8333, 0.1667, 0.4343], ["Ga", 0.0, 0.5, 0.391], ["Ga", 0.1667, 0.8333, 0.391], ["Ga", 0.0, 0.0, 0.391], ["Ga", 0.1667, 0.3333, 0.391], ["Ga", 0.3333, 0.6667, 0.391], ["Ga", 0.3333, 0.1667, 0.391], ["Ga", 0.5, 0.5, 0.391], ["Ga", 0.6667, 0.8333, 0.391], ["Ga", 0.5, 0.0, 0.391], ["Ga", 0.6667, 0.3333, 0.391], ["Ga", 0.8333, 0.6667, 0.391], ["Ga", 0.8333, 0.1667, 0.391], ["N", 0.1667, 0.6667, 0.3768], ["N", 0.3333, 1.0, 0.3768], ["N", 0.1667, 0.1667, 0.3768], ["N", 0.3333, 0.5, 0.3768], ["N", 0.5, 0.8333, 0.3768], ["N", 0.5, 0.3333, 0.3768], ["N", 0.6667, 0.6667, 0.3768], ["N", 0.8333, 1.0, 0.3768], ["N", 0.6667, 0.1667, 0.3768], ["N", 0.8333, 0.5, 0.3768], ["N", 0.0, 0.8333, 0.3768], ["N", 1.0, 0.3333, 0.3768], ["H", 0.3333, 1.0, 0.3542], ["H", 0.1667, 0.1667, 0.3542], ["H", 0.3333, 0.5, 0.3542], ["H", 0.5, 0.8333, 0.3542], ["H", 0.6667, 0.6667, 0.3542], ["H", 0.6667, 0.1667, 0.3542], ["H", 0.8333, 0.5, 0.3542], ["H", 0.0, 0.8333, 0.3542], ["H", 1.0, 0.3333, 0.3542], ["Ga", 0.9997, 0.4989, 0.0005], ["Ga", 0.1687, 0.8319, 0.001], ["Ga", 0.0043, 0.0031, 0.0012], ["Ga", 0.161, 0.3303, 0.0001], ["Ga", 0.3319, 0.6635, 0.0007], ["Ga", 0.3332, 0.1705, 0.9989], ["Ga", 0.5056, 0.4989, 0.0003], ["Ga", 0.6639, 0.8282, 0.9997], ["Ga", 0.5019, 0.9978, 0.0009], ["Ga", 0.6645, 0.3281, 0.0008], ["Ga", 0.8364, 0.6691, 0.0012], ["Ga", 0.8324, 0.168, 0.9996], ["N", 0.1676, 0.666, 0.0153], ["N", 0.3355, 0.0033, 0.0128], ["N", 0.1696, 0.1696, 0.0152], ["N", 0.3345, 0.4962, 0.0128], ["N", 0.4995, 0.8299, 0.0148], ["N", 0.5001, 0.3316, 0.015], ["N", 0.6682, 0.6663, 0.0149], ["N", 0.8317, 0.9981, 0.0128], ["N", 0.6668, 0.1639, 0.0151], ["N", 0.8312, 0.4984, 0.0137], ["N", 0.0034, 0.8346, 0.0152], ["N", 0.9985, 0.3323, 0.015], ["Ga", 0.1668, 0.6666, 0.0577], ["Ga", 0.3338, 0.0012, 0.0568], ["Ga", 0.1677, 0.1675, 0.0576], ["Ga", 0.3335, 0.4991, 0.0568], ["Ga", 0.5001, 0.8328, 0.0575], ["Ga", 0.4997, 0.3329, 0.0575], ["Ga", 0.6668, 0.6667, 0.0576], ["Ga", 0.8328, 0.9998, 0.0567], ["Ga", 0.667, 0.1664, 0.0577], ["Ga", 0.833, 0.4997, 0.0571], ["Ga", 0.0005, 0.8335, 0.0577], ["Ga", 0.9999, 0.3331, 0.0576], ["N", 0.0, 0.5, 0.0716], ["N", 0.1667, 0.8333, 0.0716], ["N", 0.0, 0.0, 0.0716], ["N", 0.1667, 0.3333, 0.0716], ["N", 0.3333, 0.6667, 0.0716], ["N", 0.3333, 0.1667, 0.0716], ["N", 0.5, 0.5, 0.0716], ["N", 0.6667, 0.8333, 0.0716], ["N", 0.5, 0.0, 0.0716], ["N", 0.6667, 0.3333, 0.0716], ["N", 0.8333, 0.6667, 0.0716], ["N", 0.8333, 0.1667, 0.0716], ["Ga", 0.0, 0.5, 0.1149], ["Ga", 0.1667, 0.8333, 0.1149], ["Ga", 0.0, 0.0, 0.1149], ["Ga", 0.1667, 0.3333, 0.1149], ["Ga", 0.3333, 0.6667, 0.1149], ["Ga", 0.3333, 0.1667, 0.1149], ["Ga", 0.5, 0.5, 0.1149], ["Ga", 0.6667, 0.8333, 0.1149], ["Ga", 0.5, 0.0, 0.1149], ["Ga", 0.6667, 0.3333, 0.1149], ["Ga", 0.8333, 0.6667, 0.1149], ["Ga", 0.8333, 0.1667, 0.1149], ["N", 0.1667, 0.6667, 0.1291], ["N", 0.3333, 1.0, 0.1291], ["N", 0.1667, 0.1667, 0.1291], ["N", 0.3333, 0.5, 0.1291], ["N", 0.5, 0.8333, 0.1291], ["N", 0.5, 0.3333, 0.1291], ["N", 0.6667, 0.6667, 0.1291], ["N", 0.8333, 1.0, 0.1291], ["N", 0.6667, 0.1667, 0.1291], ["N", 0.8333, 0.5, 0.1291], ["N", 0.0, 0.8333, 0.1291], ["N", 1.0, 0.3333, 0.1291], ["Ga", 0.1667, 0.6667, 0.1724], ["Ga", 0.3333, 1.0, 0.1724], ["Ga", 0.1667, 0.1667, 0.1724], ["Ga", 0.3333, 0.5, 0.1724], ["Ga", 0.5, 0.8333, 0.1724], ["Ga", 0.5, 0.3333, 0.1724], ["Ga", 0.6667, 0.6667, 0.1724], ["Ga", 0.8333, 1.0, 0.1724], ["Ga", 0.6667, 0.1667, 0.1724], ["Ga", 0.8333, 0.5, 0.1724], ["Ga", 0.0, 0.8333, 0.1724], ["Ga", 1.0, 0.3333, 0.1724], ["N", 0.0, 0.5, 0.1866], ["N", 0.1667, 0.8333, 0.1866], ["N", 0.0, 0.0, 0.1866], ["N", 0.1667, 0.3333, 0.1866], ["N", 0.3333, 0.6667, 0.1866], ["N", 0.3333, 0.1667, 0.1866], ["N", 0.5, 0.5, 0.1866], ["N", 0.6667, 0.8333, 0.1866], ["N", 0.5, 0.0, 0.1866], ["N", 0.6667, 0.3333, 0.1866], ["N", 0.8333, 0.6667, 0.1866], ["N", 0.8333, 0.1667, 0.1866], ["Ga", 0.0, 0.5, 0.2299], ["Ga", 0.1667, 0.8333, 0.2299], ["Ga", 0.0, 0.0, 0.2299], ["Ga", 0.1667, 0.3333, 0.2299], ["Ga", 0.3333, 0.6667, 0.2299], ["Ga", 0.3333, 0.1667, 0.2299], ["Ga", 0.5, 0.5, 0.2299], ["Ga", 0.6667, 0.8333, 0.2299], ["Ga", 0.5, 0.0, 0.2299], ["Ga", 0.6667, 0.3333, 0.2299], ["Ga", 0.8333, 0.6667, 0.2299], ["Ga", 0.8333, 0.1667, 0.2299], ["N", 0.1667, 0.6667, 0.244], ["N", 0.3333, 1.0, 0.244], ["N", 0.1667, 0.1667, 0.244], ["N", 0.3333, 0.5, 0.244], ["N", 0.5, 0.8333, 0.244], ["N", 0.5, 0.3333, 0.244], ["N", 0.6667, 0.6667, 0.244], ["N", 0.8333, 1.0, 0.244], ["N", 0.6667, 0.1667, 0.244], ["N", 0.8333, 0.5, 0.244], ["N", 0.0, 0.8333, 0.244], ["N", 1.0, 0.3333, 0.244], ["H", 0.3333, 1.0, 0.2666], ["H", 0.1667, 0.1667, 0.2666], ["H", 0.3333, 0.5, 0.2666], ["H", 0.5, 0.8333, 0.2666], ["H", 0.6667, 0.6667, 0.2666], ["H", 0.6667, 0.1667, 0.2666], ["H", 0.8333, 0.5, 0.2666], ["H", 0.0, 0.8333, 0.2666], ["H", 1.0, 0.3333, 0.2666], ["Hf", 0.8365, 0.9995, 0.8913], ["O", 0.5431, 0.8188, 0.8185], ["O", 0.788, 0.6845, 0.6621], ["Be", 0.6915, 0.4027, 0.904], ["O", 0.4692, 0.9769, 0.7593], ["O", 0.5264, 0.8824, 0.7085], ["O", 0.3537, 0.1751, 0.8584], ["O", 0.3396, 0.1777, 0.6585], ["O", 0.8221, 0.9676, 0.8086], ["Hf", 0.9997, 0.121, 0.8282], ["O", 0.2622, 0.6923, 0.8293], ["O", 0.6032, 0.2485, 0.769], ["Hf", 0.2849, 0.0413, 0.8258], ["Hf", 0.951, 0.3286, 0.878], ["Hf", 0.6108, 0.5813, 0.6924], ["Be", 0.2642, 0.1213, 0.721], ["O", 0.9177, 0.6894, 0.8606], ["O", 0.1967, 0.8103, 0.6635], ["O", 0.0239, 0.4941, 0.8472], ["Be", 0.7971, 0.6342, 0.8393], ["Be", 0.6035, 0.8204, 0.6875], ["Hf", 0.7394, 0.3713, 0.7369], ["Hf", 0.3648, 0.9068, 0.6937], ["O", 0.5866, 0.4332, 0.7997], ["O", 0.6878, 0.8676, 0.8622], ["O", 0.6225, 0.2862, 0.9612], ["Hf", 0.9646, 0.154, 0.6852], ["O", 0.3293, 0.7207, 0.908], ["O", 0.2477, 0.4637, 0.7376], ["O", 0.8485, 0.7073, 0.9611], ["O", 0.9978, 0.0057, 0.8631], ["O", 0.6901, 0.9081, 0.7576], ["O", 0.9838, 0.5226, 0.6578], ["Be", 0.5622, 0.5468, 0.812], ["O", 0.1059, 0.4706, 0.9074], ["O", 0.0609, 0.2468, 0.7219], ["O", 0.6528, 0.6895, 0.7867], ["Hf", 0.4985, 0.8241, 0.9339], ["O", 0.8108, 0.0417, 0.7122], ["Be", 0.6607, 0.6178, 0.7576], ["O", 0.151, 0.0409, 0.7442], ["O", 0.1611, 0.8848, 0.853], ["O", 0.906, 0.4536, 0.7078], ["O", 0.6277, 0.7811, 0.9592], ["O", 0.4756, 0.4395, 0.6613], ["O", 0.0992, 0.5194, 0.7863], ["O", 0.3598, 0.067, 0.7095], ["Be", 0.4777, 0.0985, 0.7784], ["O", 0.8647, 0.6069, 0.8112], ["Hf", 0.3011, 0.5033, 0.9066], ["Be", 0.8589, 0.3812, 0.6722], ["O", 0.3625, 0.1635, 0.7827], ["Be", 0.0893, 0.9438, 0.874], ["O", 0.0272, 0.785, 0.7172], ["Hf", 0.6829, 0.6546, 0.9333], ["O", 0.014, 0.508, 0.961], ["O", 0.4212, 0.5559, 0.814], ["O", 0.413, 0.7105, 0.77], ["Hf", 0.3579, 0.1666, 0.9013], ["O", 0.757, 0.5604, 0.9055], ["O", 0.1002, 0.3082, 0.8513], ["O", 0.3223, 0.528, 0.8648], ["Hf", 0.5222, 0.2336, 0.6831], ["Hf", 0.1459, 0.6497, 0.9346], ["O", 0.1676, 0.2955, 0.6619], ["O", 0.8477, 0.8431, 0.9137], ["Be", 0.6972, 0.921, 0.8297], ["O", 0.5482, 0.4921, 0.9601], ["O", 0.6895, 0.8758, 0.6582], ["Hf", 0.0255, 0.868, 0.9377], ["Be", 0.5123, 0.6962, 0.7933], ["Hf", 0.3743, 0.8367, 0.7971], ["Be", 0.8107, 0.8421, 0.6719], ["Hf", 0.0555, 0.6546, 0.6953], ["O", 0.1609, 0.8197, 0.96], ["O", 0.3454, 0.2214, 0.9582], ["O", 0.9542, 0.1931, 0.9103], ["O", 0.131, 0.3016, 0.9592], ["O", 0.4757, 0.6569, 0.6855], ["O", 0.8348, 0.1905, 0.9591], ["Hf", 0.665, 0.055, 0.7399], ["Be", 0.5147, 0.3373, 0.9491], ["O", 0.0302, 0.7077, 0.9114], ["O", 0.3266, 0.667, 0.96], ["O", 0.0443, 0.0216, 0.9619], ["O", 0.8821, 0.8676, 0.7535], ["O", 0.6669, 0.9877, 0.9134], ["Hf", 0.0471, 0.3591, 0.7606], ["Be", 0.2006, 0.0936, 0.7756], ["O", 0.1296, 0.065, 0.8064], ["O", 0.8725, 0.238, 0.6616], ["O", 0.5385, 0.3392, 0.9138], ["O", 0.1551, 0.9986, 0.9054], ["Be", 0.9792, 0.2395, 0.9438], ["O", 0.9611, 0.9865, 0.6638], ["Hf", 0.0658, 0.6912, 0.8304], ["O", 0.8364, 0.2571, 0.754], ["Be", 0.3075, 0.2933, 0.6721], ["O", 0.2798, 0.3127, 0.9132], ["O", 0.4875, 0.0307, 0.661], ["O", 0.7711, 0.3173, 0.8996], ["Be", 0.7795, 0.8664, 0.7795], ["O", 0.0905, 0.2819, 0.7946], ["O", 0.6133, 0.4078, 0.7082], ["Be", 0.7893, 0.9004, 0.7315], ["Hf", 0.1895, 0.4797, 0.8248], ["Hf", 0.3995, 0.6543, 0.7284], ["O", 0.4668, 0.0743, 0.911], ["O", 0.525, 0.9829, 0.9608], ["Be", 0.7458, 0.5247, 0.7904], ["O", 0.6451, 0.606, 0.8431], ["O", 0.7003, 0.3385, 0.6585], ["O", 0.2445, 0.7021, 0.7113], ["O", 0.6401, 0.1893, 0.7108], ["Be", 0.0176, 0.8878, 0.7398], ["Be", 0.5096, 0.298, 0.7841], ["Be", 0.2196, 0.331, 0.721], ["O", 0.5247, 0.654, 0.9053], ["Be", 0.2306, 0.2546, 0.9451], ["O", 0.458, 0.0345, 0.8127], ["Be", 0.9015, 0.6502, 0.8924], ["Hf", 0.522, 0.6781, 0.8553], ["O", 0.5447, 0.5867, 0.7346], ["Hf", 0.6507, 0.1567, 0.9316], ["O", 0.1929, 0.8411, 0.7983], ["O", 0.8459, 0.1369, 0.8563], ["O", 0.7535, 0.5438, 0.7563], ["O", 0.3041, 0.269, 0.7076], ["O", 0.7329, 0.7948, 0.7035]]}, "definitions": "The barrier for holes is the channel's valence edge less the insulator's, and that for electrons is the insulator's conduction edge less the channel's. By our own rule, the glass's valence edge passes over one filled level for every 20 anions, which in oxides usually puts it 0.2 to 0.7 eV under the highest, and with nitrogen can put it further. Its conduction edge passes over up to as many empty levels that are spread over fewer than ten atoms.", "run_times": ["r²SCAN and HSE06 on the channel's crystal (4 atoms): 11 s on 16 vCPUs (Intel Xeon).", "melt, quench and vibrations of the glass with PET-MAD, 6 runs (115 atoms): 3,082 to 3,896 s each on 4 vCPUs (AMD EPYC).", "r²SCAN relaxation of the glass in the DFT code, 6 runs (115 atoms): 161 to 520 s each on 16 vCPUs (AMD EPYC, Intel Xeon).", "levels of the glass in the DFT code, once with HSE06 and twice with dielectric-dependent PBE0, 6 runs (115 atoms): 367 to 739 s each on 16 vCPUs (AMD EPYC, Intel Xeon).", "melt and quench of the insulator on the channel with PET-MAD, 10 runs (297 atoms): 761 to 1,941 s each on 16 vCPUs (AMD EPYC, Intel Xeon).", "r²SCAN relaxation of the stack in the DFT code, 10 runs (387 atoms): 468 to 1,566 s each on 16 vCPUs (AMD EPYC, Intel Xeon)."]}